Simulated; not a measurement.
{"property": "how strain changes a hop's barrier", "host": "bcc Ta", "formula": "Ta", "defect": "Co on a site of Ta paired with a vacancy of Ta", "symbol": "Co_Ta–v_Ta", "method": "Plane-wave PAW DFT, in a supercell of 128 sites with 4×4×4 k-points, Methfessel–Paxton smearing of 0.2 eV and the defect's own symmetry, at 0 K and without vibrations, dispersion or spin–orbit coupling. The starts are the lowest form and the highest saddle of the lowest path for long-range travel that a search with elastic bands had found in r²SCAN, without strain and with an older build. That path keeps the vacancy within 4.7 Å of the guest. PBEsol relaxed the atoms to 0.005 eV/Å without strain, and to 0.01 at each strain of the series. The saddle, to twice those forces, came from a minimum-mode search on 2×2×2 k-points that tested its curvature and order once but not its ends, and was mostly followed by relaxations across that mode and our own Newton steps along it. r²SCAN and RPBE each moved the atoms again, without strain. Each method has its own lattice and elastic constants, and its cutoff's middle is 390 eV in PBEsol, 570 eV in r²SCAN and 390 eV in RPBE. Each relaxed cell was searched for lower electronic states of that symmetry. A strained one starts from the unstrained structure and magnetic order, so another form may come lower under strain. Dipoles come from the stress less the perfect supercell's, averaged over the defect's own symmetry.", "known_error": "This kind missed its check against measurements. The main methods missed five measured migration volumes, all small and four of them in metals, by 93% of their mean size on average, and one in its sign. PBEsol came within 15% on average of ten activation volumes of diffusion in Cu, Ag, Au and Al, but those are mostly the vacancy's formation. Five interstitials' anisotropies at rest in bcc metals came within 4% on average, though four were measured only as one range. No compound or saddle's anisotropy was checked. The k-mesh suits the barrier and the migration volume, in which its error mostly cancels, but is coarse for each state's own relaxation volume and dipole. ", "definitions": "Strain and stress are positive in tension. The conventional cell's a lies along x and its b in the plane of x and y, and tensors are listed as xx, yy, zz, yz, xz and xy. The elastic dipole is minus the formation energy's slope in the strain, with the atoms' chemical potentials fixed. The relaxation volume is that energy's slope in the pressure, where 1 Å³ is 6.24 meV/GPa. It's the crystal's change of volume at a fixed number of sites. An atom's listed neighbours are only its nearest, and may leave out bonds that are over about a tenth longer. So these volumes and the series leave out the new site that a vacancy's atom may take elsewhere, which its formation volume and enthalpy would include. The barrier is the saddle's energy over the lowest form's, which needn't lie beside it, and leaves out the defect's formation. The migration dipole is the saddle's less the mean over the lowest form's orientations, and a positive migration volume means that pressure raises the barrier. Under biaxial strain the crystal is a film on the named plane with a free face, and under uniaxial stress a bar along the named direction with free sides, both by linear elasticity. Slopes are for the printed orientation under each equivalent plane or direction. The series takes at each sign the one that lowers the energy most, as if the defect could turn, and does so for the form and the saddle separately, so it gives the easiest copy of this hop, which needn't be enough for long-range travel. The barrier's slopes hold only while a strain splits the lowest form's orientations by less than kT.", "notes": ["r²SCAN has no value for the saddle, since its run didn't finish.", "At a volume change of -1.5% in PBEsol, the saddle may have changed its form, as its spin moved.", "At a biaxial strain of -2% in PBEsol, the saddle may have changed its form, as its spin moved.", "At a biaxial strain of -1% in PBEsol, the saddle may have changed its form, as its spin moved."], "host_crystal": {"space_group": "Im-3m", "a_b_c_Å": {"PBEsol": [3.281, 3.281, 3.281], "r²SCAN": [3.304, 3.304, 3.304], "RPBE": [3.339, 3.339, 3.339]}, "volume_per_atom_Å3": {"PBEsol": 17.65, "r²SCAN": 18.04, "RPBE": 18.61}, "bulk_modulus_GPa": {"PBEsol": 206, "r²SCAN": 201, "RPBE": 186}, "elastic_constants_in_PBEsol_GPa": {"C11": 286, "C12": 166, "C44": 77}}, "lowest_form": {"structure_in_PBEsol": {"point_group_within_0.04_Å": "4mm", "in_words": "One Co has 8 Ta at 2.73 to 2.76 Å, and lies on a site of Ta, which in the perfect crystal has 8 neighbours at a mean 2.84 Å. A site of Ta, which in the perfect crystal has 8 neighbours at a mean 2.84 Å, is empty, with 8 Ta at 2.67 to 2.69 Å from its middle.", "nearest_atoms_Å": ["Co -1.67 0.00 0.00", "Ta 3.21 1.55 -1.55", "Ta 3.21 1.55 1.55", "Ta 3.21 -1.55 -1.55", "Ta 3.21 -1.55 1.55", "Ta 0.06 1.52 -1.52", "Ta 0.06 1.52 1.52", "Ta 0.06 -1.52 -1.52", "Ta 0.06 -1.52 1.52", "Ta -3.20 -1.60 -1.60", "Ta -3.20 -1.60 1.60", "Ta -3.20 1.60 -1.60", "Ta -3.20 1.60 1.60"]}, "change_in_the_cell's_moment_μB": {"PBEsol": 0.0, "r²SCAN": 0.3, "RPBE": 0.0}, "guest's_moment_μB": {"PBEsol": 0.0, "r²SCAN": 1.3, "RPBE": 0.0}, "Bader_charges_and_volumes_in_PBEsol": "Co -0.96 e and 15.9 Å³", "elastic_dipole_eV": {"PBEsol": [-20.3, -20.9, -20.9, 0.0, 0.0, 0.0], "r²SCAN": [-19.8, -19.7, -19.7, 0.0, 0.0, 0.0], "RPBE": [-19.1, -19.4, -19.4, 0.0, 0.0, 0.0]}, "relaxation_volume_Å3": {"PBEsol": -16.1, "r²SCAN": -15.8, "RPBE": -16.6}}, "saddle": {"structure_in_PBEsol": {"point_group_within_0.04_Å": "3m", "in_words": "One Co has 6 Ta at 2.65 to 2.73 Å, and lies 1.12 Å from a site of Ta, which in the perfect crystal has 8 neighbours at a mean 2.84 Å. A site of Ta, which in the perfect crystal has 8 neighbours at a mean 2.84 Å, is empty, with 1 Co at 1.73 Å and 7 Ta at 2.65 to 2.73 Å from its middle. The largest moments, in μB, are 0.36 on Co.", "nearest_atoms_Å": ["Co 0.50 0.50 -0.50", "Ta 2.79 -0.43 0.43", "Ta -2.03 -2.03 -1.03", "Ta -0.43 2.79 0.43", "Ta 1.03 -2.03 2.03", "Ta -2.03 1.03 2.03", "Ta -0.43 -0.43 -2.79", "Ta -2.08 -2.08 2.08", "Ta -2.11 1.06 -1.06", "Ta 1.06 1.06 2.11", "Ta 1.06 -2.11 -1.06"]}, "change_in_the_cell's_moment_μB": {"PBEsol": 0.4, "RPBE": 1.2}, "guest's_moment_μB": {"PBEsol": 0.4, "RPBE": 1.1}, "Bader_charges_and_volumes_in_PBEsol": "Co -0.67 e and 16.9 Å³", "elastic_dipole_eV": {"PBEsol": [-17.3, -17.3, -17.3, -0.9, -0.9, 0.9], "RPBE": [-15.5, -15.5, -15.5, -0.8, -0.8, 0.8]}, "relaxation_volume_Å3": {"PBEsol": -13.5, "RPBE": -13.4}}, "hop": {"largest_moves_between_its_ends": "Co by (1.8, 1.8, -1.8) Å", "barrier_eV": {"PBEsol": 1.63, "RPBE": 1.47}, "migration_dipole_eV": {"PBEsol": [3.3, 3.3, 3.3, -0.9, -0.9, 0.9], "RPBE": [3.7, 3.7, 3.7, -0.8, -0.8, 0.8]}, "migration_volume_Å3": {"PBEsol": 2.6, "RPBE": 3.2}, "slopes_of_the_barrier": {"meV_per_%_of_biaxial_strain": {"(1 1 0), (1 0 -1), (0 1 -1)": {"PBEsol": -14, "RPBE": -22}, "(1 -1 0), (1 0 1), (0 1 1)": {"PBEsol": -50, "RPBE": -52}}, "meV_per_%_of_strain_under_uniaxial_stress": {"[1 0 0], [0 1 0], [0 0 1]": {"PBEsol": -9, "RPBE": -9}}}, "classical_rates_with_an_assumed_prefactor_of_1e13_per_s": {"at_400_°C": {"log10_of_hops_per_s": {"PBEsol": 0.8, "RPBE": 2.0}, "factor_at_1_GPa_of_pressure": {"PBEsol": 0.76, "RPBE": 0.71}, "range_of_the_methods_in_decades": 1.1}}}, "agreement_of_the_methods": "Each of the defect's volumes and slopes has 2 to 3 methods. Of the 6 that aren't close to zero, they agree on every sign, and their range is a median 5% of the largest size.", "series_in_PBEsol": {"hydrostatic_pressure": {"volume_change_%": [-1.5, 0.0, 1.5], "pressure_GPa": [3.18, 0.0, -3.0], "lowest_form": {"mean_distance_from_Co_to_its_8_nearest_Ta_Å": [2.729, 2.743, 2.759], "mean_distance_from_an_empty_site_of_Ta_to_its_neighbours_Å": [2.662, 2.68, 2.699]}, "saddle": {"mean_distance_from_Co_to_its_6_nearest_Ta_Å": [2.672, 2.686, 2.702], "mean_distance_from_an_empty_site_of_Ta_to_its_neighbours_Å": [2.561, 2.578, 2.596]}, "barrier_eV": [1.677, 1.628, 1.577]}, "biaxial_strain_on_(1 1 0)_unless_another_is_named": {"strain_%": [-2.0, -1.0, 0.0, 1.0, 2.0], "stress_GPa": [-6.45, -3.11, 0.0, 2.81, 5.25], "volume_change_per_unit_strain": 0.96, "lowest_form": {"plane": ["(1 1 0)", "(1 1 0)", null, "(0 1 -1)", "(0 1 -1)"], "mean_distance_from_Co_to_its_8_nearest_Ta_Å": [2.724, 2.734, 2.743, 2.754, 2.763], "mean_distance_from_an_empty_site_of_Ta_to_its_neighbours_Å": [2.655, 2.669, 2.68, 2.693, 2.706]}, "saddle": {"plane": ["(1 1 0)", "(1 1 0)", null, "(1 -1 0)", "(1 -1 0)"], "mean_distance_from_Co_to_its_6_nearest_Ta_Å": [2.654, 2.67, 2.686, 2.689, 2.691], "mean_distance_from_an_empty_site_of_Ta_to_its_neighbours_Å": [2.555, 2.567, 2.578, 2.59, 2.6]}, "barrier_eV": [1.606, 1.631, 1.628, 1.573, 1.495]}, "uniaxial_stress_along_[1 0 0]_unless_another_is_named": {"strain_%": [-1.0, 0.0, 1.0], "stress_GPa": [-1.66, 0.0, 1.61], "volume_change_per_unit_strain": 0.26, "lowest_form": {"direction": ["[0 1 0]", null, "[1 0 0]"], "mean_distance_from_Co_to_its_8_nearest_Ta_Å": [2.741, 2.743, 2.747], "mean_distance_from_an_empty_site_of_Ta_to_its_neighbours_Å": [2.678, 2.68, 2.686]}, "saddle": {"mean_distance_from_Co_to_its_6_nearest_Ta_Å": [2.684, 2.686, 2.689], "mean_distance_from_an_empty_site_of_Ta_to_its_neighbours_Å": [2.575, 2.578, 2.581]}, "barrier_eV": [1.637, 1.628, 1.622]}}, "run_times": ["PBEsol relaxation and search for lower states of the perfect supercell, in the DFT code (128 atoms): 106 s on 32 vCPUs (AMD EPYC).", "PBEsol relaxation and search for lower states, in the DFT code (127 atoms): 866 s on 32 vCPUs (Intel Xeon).", "PBEsol relaxations and searches for lower states under strain of the perfect supercell, in the DFT code, 6 runs (128 atoms): 295 to 1,106 s each on 32 vCPUs (AMD EPYC, Intel Xeon).", "PBEsol relaxations and searches for lower states under strain, in the DFT code, 3 runs (127 atoms): 1,197 to 3,666 s each on 32 vCPUs (AMD EPYC, Intel Xeon).", "PBEsol saddle search, in the DFT code (127 atoms): 4,550 s on 32 vCPUs (Intel Xeon).", "PBEsol saddle search and search for lower states, in the DFT code (127 atoms): 2,436 s on 32 vCPUs (Intel Xeon).", "PBEsol saddle searches and searches for lower states under strain, in the DFT code, 3 runs (127 atoms): 2,634 to 31,929 s each on 32 vCPUs (AMD EPYC, Intel Xeon).", "PBEsol saddle searches and searches for lower states under strain, in the DFT code, in which at least one calculation stopped for want of memory (127 atoms): 5,653 s on 32 vCPUs (AMD EPYC).", "r²SCAN relaxation and search for lower states of the perfect supercell, in the DFT code (128 atoms): 339 s on 32 vCPUs (AMD EPYC).", "r²SCAN relaxation and search for lower states, in the DFT code (127 atoms): 1,063 s on 32 vCPUs (AMD EPYC 9755).", "r²SCAN saddle search and search for lower states, in the DFT code, in which at least one calculation stopped for want of memory, 2 runs (127 atoms): 1,477 to 4,962 s each on 32 vCPUs (AMD EPYC, AMD EPYC 9755).", "RPBE relaxation and search for lower states of the perfect supercell, in the DFT code (128 atoms): 99 s on 32 vCPUs (AMD EPYC).", "RPBE relaxation and search for lower states, in the DFT code (127 atoms): 848 s on 32 vCPUs (AMD EPYC 9755).", "RPBE saddle search and search for lower states, in the DFT code (127 atoms): 1,332 s on 32 vCPUs (Intel Xeon 6975P-C)."]}